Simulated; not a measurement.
{"formula": "Ta2VO6", "space_group": "P4_2/mnm", "property": "core-level binding energy in X-ray photoemission", "of": {"line": "Ta 4f7/2"}, "method": {"name": "r²SCAN+U (U = 1 eV on V) without the valence electrons' spin–orbit coupling, with a core electron taken out of one atom in a supercell of 72 atoms, and the valence electrons relaxed (ΔSCF)", "program": "dft", "known_error": "We have set no line with a U against a measurement. Without one, r²SCAN's own energies in crystals with a gap were usually too high, by up to 1.3 eV for a 1s line and 3.8 for others."}, "notes": ["The spins were started in the crystal's antiferromagnetic order.", "Counted from the valence band's top, an energy tells as much of that top as of the atom's charge, and a spectrum that is counted from the Fermi level would lie higher.", "By the DFT code's own estimate, its PAW data for the atom with the hole could move these energies by up to 0.25 eV.", "The energies are the calculation's own, with no measured line to set their scale. In the supercell, the DFT code's search for a lower state of the electrons was off. Satellites, vibrations and surfaces are left out.", "The remaining notes are on the crystal's structure and ground state.", "In our tests on oxides, the gap in r²SCAN with a U missed measured ones by 0.5 eV on average, and was about as often too wide as too narrow.", "r²SCAN+U can choose the wrong magnetic order, or give one to a crystal that really has none."], "caution": "The crystal's structure or ground state is in some doubt; see the notes after the results.", "values": {"binding_energy_from_the_valence_band_top_eV": 25.92, "counted_from": "the valence band's top"}, "structure": {"cell": {"a": 4.778, "c": 9.149}, "sites": [["Ta", "4e", 0, 0, 0.3306], ["V", "2a", 0, 0, 0], ["O", "4f", 0.313, 0.313, 0], ["O", "8j", 0.2951, 0.2951, 0.3233]], "relaxed_in": "r²SCAN+U (U = 1 eV on V)", "starting_structure": "a measured one from the Crystallography Open Database"}, "ground_state": {"method": "r²SCAN+U", "program": "dft", "energy_above_hull_meV_per_atom": 0, "magnetic_order": "antiferromagnetic"}, "notes_on_the_results": {"notes": ["The same calculation in plain r²SCAN gives 25.99 eV.", "The hole leaves the supercell charged. The DFT code adds 0.30 eV for its periodic images, with the electrons' permittivity of 7.0 to 8.1 that it gives in PBEsol+U.", "The remaining notes are on the crystal's structure and ground state.", "Its volume ends 5% larger than in the measured structure from which it began, which is beyond the usual error.", "The lowest calculated mixture of competing phases rests on the fitted energy of V, with which that metal's compounds are usually off by 0.1 eV for each of its atoms, and seldom by over 0.3. Alloys and other metal-rich compounds of V are left out in r²SCAN+U, and one of them might lower the mixture."]}, "run_times": {"this_property": ["r²SCAN+U single point (36 atoms, 32 k-points, spin-polarised): 20 s on 16 vCPUs (AMD EPYC).", "PBEsol+U DFPT permittivity and Born charges with their ground state (36 atoms, 72 k-points, further k-points of its own for the field's response, spin-polarised): 2.4 min on 16 vCPUs (AMD EPYC).", "pydefect, image-charge correction: 2 s on 4 vCPUs (AMD EPYC).", "r²SCAN+U ΔSCF core-level binding energy from a ground state and a core-hole run (72 atoms, 16 k-points, spin-polarised): 4.7 min on 16 vCPUs (AMD EPYC).", "r²SCAN single point (36 atoms, 32 k-points, spin-polarised): 15 s on 16 vCPUs (AMD EPYC).", "r²SCAN ΔSCF core-level binding energy from a ground state and a core-hole run (72 atoms, 16 k-points, spin-polarised): 5.3 min on 16 vCPUs (AMD EPYC).", "Together these used 3.4 vCPU-hours."]}}